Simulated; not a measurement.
{"formula": "InNbO4", "space_group": "P2/c", "property": "barrier to an ion's migration", "of": {"ion": "In", "charge": 3, "mechanism": "vacancy", "path": "the easiest"}, "method": {"name": "r²SCAN in a supercell, on paths from nudged elastic bands in the learned potential PET-MAD", "program": "The DFT code, with UPET 0.3.1 and ASE 3.30 for the paths"}, "notes": ["The barrier is the least energy, above the lowest form of one isolated vacancy, at which the hops that were found join into an endless path. The energy to make the vacancy, its binding to other defects, and zero-point motion are left out.", "The supercell has 48 atoms and repeats every 9.1 Å, with the crystal's lattice held. The vacancy is made by removing In³⁺, against a uniform background charge, so no polaron goes with it. A real vacancy may take a lower charge than that.", "The potential's own values come from structures that the learned potential PET-MAD relaxed and DFT didn't. The potential was trained on r²SCAN, and has no notion of charge.", "Within one search, any second potential only recalculates the energies, with no atom moved, and its figures aren't given here.", "Fixed settings of the search for hops, unless a run says otherwise: BFGS relaxes the defect's forms to 0.015 eV/Å or for 150 steps, whichever comes first. A band starts with 5 to 9 images between its ends, and has springs of 1 eV/Å² and the improved tangent. FIRE moves it to 0.3 eV/Å or for 25 steps, and then, with its top image climbing and looser limits for the others, to 0.04 eV/Å or for 80 steps. A band that passes a resting place is split there. A top image that hasn't settled is then moved on its own, by BFGS. A hop is given up if its ends relax to other places, if over 0.12 eV/Å is left on its top image, or if an atom jumps over 2.2 Å between images. In a larger cell BFGS relaxes each form and saddle to 0.01 eV/Å or for 110 steps, with a saddle kept from moving along its band. Any band still running 120 minutes into the search is stopped, and so is any relaxation at 180 minutes.", "Fixed settings of DFT's correction of a hop: it takes up to 10 quasi-Newton steps, which start from the potential's force constants and move no atom over 0.2 Å. They end once the next is predicted to change the energy by under 0.02 eV, or 0.06 after the last that is allowed, and that change is added. A saddle whose first forces reach 0.15 eV/Å (rms) is also tested by a step off it, if any step is left.", "The remaining notes are on the crystal's structure and ground state.", "In a wide-gap oxide of Ti, V, Nb, Ta, Mo or W, the gap in r²SCAN is typically 0 to 15% below the measured edge of absorption, by our tests."], "caution": "Some of these results are doubtful; see the notes after them.", "values": {"barrier_eV": 2.39, "path_crosses_the_crystal": "along c", "hops_calculated_in_DFT": [{"between": "two In sites", "length_Å": 3.32, "direction": "in the bc plane", "saddle_above_the_lowest_form_eV": 2.39}], "neighbours_of_the_moving_ion": {"at_the_limiting_saddle": "2 O at 1.90 Å", "nearest_other_atom_there": "O at 2.30 Å", "nearest_O_there_had_they_not_moved": "1.44 Å", "nearest_O_when_it_is_on_its_lattice_site": "6 at 2.12 to 2.24 Å"}, "by_the_learned_potential_alone": {"barrier_without_size_correction_eV": null, "energies_along_the_limiting_hop_without_size_correction_eV": [1.26, 1.35, 1.21, 0.17, 0.0, 0.66, 1.41, 0.69, 0.02, 0.14, 1.19, 1.36, 1.27], "limiting_hop_bows_by_Å": 0.1}}, "structure": {"cell": {"a": 4.859, "b": 5.797, "c": 5.153, "beta": 91.02}, "sites": [["In", "2e", 0, 0.1812, 0.25], ["Nb", "2f", 0.5, 0.6783, 0.25], ["O", "4g", 0.2404, 0.1188, 0.5985], ["O", "4g", 0.2851, 0.3974, 0.0615]], "relaxed_in": "r²SCAN", "starting_structure": "a measured one from the Crystallography Open Database"}, "ground_state": {"method": "r²SCAN", "program": "dft", "energy_above_hull_meV_per_atom": 0, "magnetic_order": "none"}, "notes_on_the_results": {"notes": ["The barrier isn't corrected for the strain between the defect and its periodic copies, which is often worth 0.1 eV. The potential's correction, from a cell of 288 atoms (15.5 Å), wasn't applied, since the potential is too far from r²SCAN here. By a sum over point charges, the charge's interaction with its copies makes the barrier too high by about 2.7 eV divided by the static permittivity, which wasn't calculated.", "In the potential, and before any correction for the cell's size, the limiting hop has a resting place on the way, 1.40 eV below the saddle.", "On the potential's vacancy and saddle, r²SCAN found forces of 0.86 eV/Å (rms). Relaxing them in r²SCAN moved atoms by up to 0.51 Å. That took 9 steps for the vacancy and 8 steps for the saddle.", "In the potential the limiting hop starts and ends above the vacancy's lowest form, with the atoms round it relaxed differently. DFT started the vacancy only from the potential's lowest form, which needn't be the lowest in DFT.", "No barrier is given for all three directions, since in the learned potential PET-MAD the defect relaxes in ways that differ by 1.27 eV on like sites.", "The potential's own barrier has no value, since the top of a hop that may decide the barrier changes from 1.41 to 0.05 eV between supercells of 48 and 288 atoms. Taken as they stand, its energies give 1.41 eV in this supercell.", "The search follows a limited number of forms and hops, and can miss a lower path. Of 7 candidate hops, 3 were followed to a saddle."]}, "run_times": {"this_property": ["The learned potential PET-MAD, relaxations and nudged elastic bands for a vacancy's hops (47 atoms, at least 3 paths, minima and saddles relaxed again with 287 atoms): 6.5 min on 16 vCPUs (AMD EPYC).", "The learned potential PET-MAD, finite-difference Hessian to precondition DFT's steps, 2 runs (47 atoms): 28 to 32 s each on 4 vCPUs (Intel Xeon).", "r²SCAN single point, 20 runs (47 atoms, 1 k-point, charged cell): 14 to 27 s each on 4 vCPUs (AMD EPYC), summing to 5.2 min.", "Together these used 2.1 vCPU-hours."]}}